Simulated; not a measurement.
{"formula": "C", "crystal": "diamond", "space_group": "Fd-3m", "property": "how much a point defect lowers the lattice thermal conductivity", "of": {"defect": "Ba on C's site", "site": "8a (0.125, 0.125, 0.125)", "charge": 2, "unpaired_electrons": 2, "guest's_distance_from_that_site_in_r²SCAN_Å": 0.02, "masses_amu": {"Ba": 137.3, "C": 12.0}, "1e20_per_cm3_as_percent_of_the_atoms": 0.056}, "series": ["Defects on C's site in diamond, at a charge of +2, as scatterers of heat", "Ba on C's site in diamond, at each charge, as a scatterer of heat", "Ba on C's site in different crystals, at a charge of +2, as a scatterer of heat"], "method": {"programs": "VASP 6.6.1 for the forces, phono3py 4.13 for three-phonon scattering and the Boltzmann equation, FourPhonon 1.3 for four-phonon scattering, and our own scripts for the sum over the three lowest branches, isotope scattering (by Tamura's formula), relaxations, force constants and T-matrix", "steps": ["The defect's spin and starting structure were taken from a separate search of ours in VASP, among several structures. By that search's energies in r²SCAN, set against HSE06's band edges, this is its stable charge for Fermi levels from 0 to 1.48 eV above the valence-band top, in a gap of 5.3 eV.", "It was relaxed in r²SCAN in supercells of 64 and 216 sites, and from r²SCAN's structure in HSE06 and in PBEsol in 64, each at that method's own lattice constants, in a uniform background charge, with its spin held. Since one k-point can distort a defect in the small supercell, r²SCAN relaxed it there with 4 symmetric ones, and the force that one alone then leaves was taken out of the other two methods' relaxations. Its distances and stretching constants are given for the large supercell in r²SCAN, and for the small one in the other two. ", "In each of those, force constants were calculated for the guest and its first neighbours, and for any far-moved or spin-bearing atoms and their neighbours, by moves of ±0.02 Å, with symmetry used for equivalent atoms. HSE06 and PBEsol take the change from the small supercell to the large one from r²SCAN. Further out, to about 7 Å, the change in the force constants comes from the defect's strain and the pure crystal's third-order constants.", "Each phonon's rate of scattering is the T-matrix's, which holds to all orders for one defect in an endless crystal (after Mingo and others, 2010). It's averaged over the defect's orientations, multiplied by the concentration, and added to the phonon's other rates. A rate that is given for a frequency is a weighted mean over the phonons within about 12% of it, each scaled to it as the fourth power (or within about 20% and as the square, for the pure crystal's). So near a sharp resonance it can be far from the rate at that very frequency. Mass and bonds interfere, so their separate parts don't add up to the whole. A resonance here is a frequency at which one scattering channel's phase shift rises through an odd multiple of π/2, where that channel scatters as strongly as it can. It may be sharp or very broad, and is counted only if the shift goes on by at least 0.1π before it falls back. The shifts are found with the crystal's spectrum smoothed over about 0.2% of its highest frequency, so a resonance that needs a sharper feature of that spectrum, such as a flat band's edge, isn't counted. In 200 tests on coarser grids of frequencies and wavevectors, 96% gave the same result within 3%. In the others the lowest resonance moved by up to 60%, or was found on only one grid.", "The pure crystal was relaxed in each method, at 0 K and with no thermal expansion. HSE06's was relaxed in r²SCAN with the hybrid's change in the forces and stress added, as found in a supercell of 64 atoms.", "Its harmonic force constants come from moving each atom by ±0.02 Å, in r²SCAN in a supercell of 216 atoms. HSE06's and PBEsol's are those, plus the method's own difference from r²SCAN in 64 atoms. Each supercell has one k-point, away from Γ, and a cutoff of 420 eV.", "Its third- and fourth-order constants were fitted to the forces in small, randomly shaken supercells, in r²SCAN and in PBEsol. HSE06 has no fit of its own. It takes r²SCAN's, with the third order multiplied by 1.06, the ratio of the two methods' cubic forces in one shaken supercell.", "The conductivity is the lattice's alone, with three-phonon, four-phonon and natural isotope scattering, and is a mean over directions unless one is named. Relaxation times were summed over a mesh of 29,791 wavevectors, except in the three lowest branches, which our own script summed over 6,000 distinct ones that crowd towards Γ. There the three- and four-phonon rates are interpolated, with the three-phonon ones near Γ calculated on meshes two and four times as fine. For longer waves than were calculated, both are taken to fall as the square of the frequency. What the full solution of the Boltzmann equation adds to the relaxation times' result was taken from a mesh of 9,261 wavevectors, and the tunnelling between branches was added."], "known_error": "This method missed our pass mark against measurements at 300 K. For 11 impurities that give few free carriers, r²SCAN's added thermal resistivity is typically off by a factor of 1.6, either way, where the mark was 1.5. The worst three are off by 2.5 to 3, and the conductivity itself typically by 22%. Of 21 pairs of their samples that differ clearly, 15 are in the right order. A twelfth impurity gave no result. It's much worse for dopants that give free carriers. For five in Si, 3C-SiC and GaN, the measured added resistivity is typically four times r²SCAN's, and can be far more, probably because the carriers' own scattering is left out. So these values aren't those of a crystal with that many free carriers. The change in the force constants is cut off beyond the nearest atoms, in every method alike. Against r²SCAN's own forces for a frozen sound wave, on ten dopants, that put the bonds' part of the scattering off by about 10% in the middle of the acoustic band, and by a typical factor of 1.5 (2.7 at worst) at the lowest frequencies tested, either way. Against published calculations of 12 defects, r²SCAN's added resistivity is within 40% for nine. For three shallow dopants it's about two to four times smaller than theirs, which we haven't explained."}, "results": {"r²SCAN": {"mean_conductivity_at_300_K_without_free_carriers_W_per_m_K": {"pure": 2250, "1e17 per cm³": 2210, "1e18 per cm³": 2050, "1e19 per cm³": 1330, "1e20 per cm³": 390, "1e21 per cm³": 85.0}, "defects_per_cm3_that_lower_it_by": {"a tenth": 1.1e+18, "half": 1.5e+19}, "with_1e20_defects_per_cm3": {"fall_at_300_K_percent": 83, "added_thermal_resistivity_at_300_K_m_K_per_kW": 2.1, "conductivity_at_300_K_with_part_of_the_scattering_W_per_m_K": {"the change of mass alone": 503, "the change of the bonds alone": 473}, "other_conductivities_W_per_m_K": {"at 200 K": {"pure": 4770, "with_defects": 467}, "at 400 K": {"pure": 1540, "with_defects": 373}, "at 600 K": {"pure": 964, "with_defects": 342}, "with boundaries that limit free paths to 20 nm, at 300 K": {"pure": 77.9, "with_defects": 58.6}, "with boundaries that limit free paths to 100 nm, at 300 K": {"pure": 314, "with_defects": 148}, "with boundaries that limit free paths to 1000 nm, at 300 K": {"pure": 1220, "with_defects": 262}}, "below_which_half_of_the_heat_is_carried_by_relaxation_times_at_300_K": {"frequency_THz": {"pure": 14}, "free_path_nm": {"pure": 500}}, "mean_scattering_rates_of_phonons_at_300_K_per_ns": {"4 THz": {"by_the_defects": 510, "by_their_mass_alone": 9.7, "by_their_bonds_alone": 2.0, "in_the_pure_crystal": 4.3}, "6 THz": {"by_the_defects": 68, "by_their_mass_alone": 270, "by_their_bonds_alone": 13, "in_the_pure_crystal": 8.7}, "8 THz": {"by_the_defects": 43, "by_their_mass_alone": 640, "by_their_bonds_alone": 75, "in_the_pure_crystal": 13}, "12 THz": {"by_the_defects": 71, "by_their_mass_alone": 92, "by_their_bonds_alone": 370, "in_the_pure_crystal": 19}, "16 THz": {"by_the_defects": 150, "by_their_mass_alone": 58, "by_their_bonds_alone": 180}, "24 THz": {"by_the_defects": 170, "by_their_mass_alone": 76, "by_their_bonds_alone": 150, "in_the_pure_crystal": 40}}}, "lowest_resonance": {"frequency_THz": 4.4}, "the_guest's_neighbours": [{"to": "4 C", "distance_Å": 2.11, "stretching_constant_eV_per_Å2": 17.0}], "C's_neighbours_in_the_pure_crystal": [{"to": "4 C", "distance_Å": 1.54, "stretching_constant_eV_per_Å2": 13.8}], "principal_stiffnesses_against_moving_that_atom_alone_eV_per_Å2": {"Ba": [30.5, 30.5, 31.8], "C in the pure crystal": [46.2, 46.2, 46.2]}}, "HSE06": {"mean_conductivity_at_300_K_without_free_carriers_W_per_m_K": {"pure": 2510, "1e17 per cm³": 2460, "1e18 per cm³": 2250, "1e19 per cm³": 1430, "1e20 per cm³": 412, "1e21 per cm³": 88.2}, "defects_per_cm3_that_lower_it_by": {"a tenth": 9.3e+17, "half": 1.4e+19}, "with_1e20_defects_per_cm3": {"fall_at_300_K_percent": 84, "added_thermal_resistivity_at_300_K_m_K_per_kW": 2.0, "conductivity_at_300_K_with_part_of_the_scattering_W_per_m_K": {"the change of mass alone": 532, "the change of the bonds alone": 485}, "other_conductivities_W_per_m_K": {"at 200 K": {"pure": 5440, "with_defects": 485}, "at 400 K": {"pure": 1700, "with_defects": 400}, "at 600 K": {"pure": 1060, "with_defects": 372}, "with boundaries that limit free paths to 20 nm, at 300 K": {"pure": 79.3, "with_defects": 60.2}, "with boundaries that limit free paths to 100 nm, at 300 K": {"pure": 323, "with_defects": 154}, "with boundaries that limit free paths to 1000 nm, at 300 K": {"pure": 1300, "with_defects": 275}}, "below_which_half_of_the_heat_is_carried_by_relaxation_times_at_300_K": {"frequency_THz": {"pure": 14}, "free_path_nm": {"pure": 580}}, "mean_scattering_rates_of_phonons_at_300_K_per_ns": {"4 THz": {"by_their_mass_alone": 8.9, "in_the_pure_crystal": 3.3}, "6 THz": {"by_their_mass_alone": 220, "in_the_pure_crystal": 6.9}, "8 THz": {"by_the_defects": 40, "by_their_mass_alone": 740, "in_the_pure_crystal": 11}, "12 THz": {"by_the_defects": 69, "by_their_mass_alone": 97, "by_their_bonds_alone": 310, "in_the_pure_crystal": 17}, "16 THz": {"by_the_defects": 160, "by_their_mass_alone": 59, "by_their_bonds_alone": 180, "in_the_pure_crystal": 19}, "24 THz": {"by_the_defects": 160, "by_their_mass_alone": 75, "by_their_bonds_alone": 150, "in_the_pure_crystal": 38}}}, "the_guest's_neighbours": [{"to": "4 C", "distance_Å": 2.08, "stretching_constant_eV_per_Å2": 17.4}], "C's_neighbours_in_the_pure_crystal": [{"to": "4 C", "distance_Å": 1.53, "stretching_constant_eV_per_Å2": 15.6}], "principal_stiffnesses_against_moving_that_atom_alone_eV_per_Å2": {"Ba": [27.7, 30.9, 33.3], "C in the pure crystal": [48.9, 48.9, 48.9]}}, "PBEsol": {"no_result": "Set in the endless crystal, the defect's force constants in PBEsol leave one distortion unstable, though the supercell showed no clear instability. So it lies too near an instability for harmonic scattering rates."}}, "structure": {"host": {"cell_in_Å": {"r²SCAN": {"a": 3.561}, "HSE06": {"a": 3.543}, "PBEsol": {"a": 3.555}}, "sites_in_r²SCAN": [["C", "8a", 0.125, 0.125, 0.125]], "origin_choice": 2, "starting_structure": "a measured one from the Crystallography Open Database"}, "the_guest's_place_in_r²SCAN_as_fractions_of_the_cell": [0.124, 0.121, 0.121], "nearby_atoms_in_r²SCAN_in_Å_from_the_guest_with_x_along_a_and_y_in_the_plane_of_a_and_b": [["Ba", 0.0, 0.0, 0.0], ["C", -1.22, -1.21, -1.21], ["C", 1.22, -1.19, 1.23], ["C", 1.22, 1.23, -1.19], ["C", -1.2, 1.23, 1.23], ["C", -0.03, -1.83, -1.83], ["C", -1.85, -1.84, -0.02], ["C", 1.85, 0.04, -1.83], ["C", -1.85, -0.02, -1.84], ["C", 1.85, -1.83, 0.04], ["C", 0.03, 1.86, -1.83], ["C", 0.03, -1.83, 1.86], ["C", -1.84, 0.04, 1.86], ["C", -1.84, 1.86, 0.04], ["C", -0.02, 1.86, 1.86], ["C", 1.85, 1.86, -0.01], ["C", 1.85, -0.01, 1.86]]}, "notes": {"on all the methods": ["These values are for this defect alone, spread at random, with no clusters or precipitates. The higher concentrations may be far more than the crystal can dissolve.", "A charged defect comes with free carriers or with other defects that balance its charge, and their own scattering is left out, as is any heat that carriers conduct. For a shallow dopant, the free carriers can scatter more than the dopant does.", "Scattering by the defect's spin, or by its hopping between equivalent distortions, is left out.", "Spin–orbit coupling is left out.", "In r²SCAN, the added resistivity at 1e20 per cm³ changes by 1.1% without the finest mesh of wavevectors, by relaxation times.", "In the small supercell, one k-point leaves a force of up to 0.46 eV/Å in r²SCAN on the structure that was relaxed with several. So the defect feels its periodic images strongly there, and the other methods' differences from r²SCAN are less sure.", "The pure crystal's own force constants and scattering rates were calculated once beforehand, in 65 core-hours, which the runs below leave out.", "VASP prints its BRMIX warning once in a charged cell's first, rough run, since that starts from neutral atoms' density. That one is harmless."], "on HSE06": ["Left free, it lost some of the symmetry of r²SCAN's structure in the small supercell, but gained under 1 meV by that. The single k-point lacks that symmetry too and is the likely cause, so it was relaxed again with the symmetry held, and that is the structure used. "]}, "run_times": ["r²SCAN relaxation in VASP, 2 runs (64 to 216 atoms): 557 to 727 s each on 32 vCPUs (AMD EPYC).", "r²SCAN relaxation in VASP (64 atoms): 80 s on 16 vCPUs (AMD EPYC).", "r²SCAN force constants in VASP, 2 runs (64 atoms): 1,011 to 1,786 s each on 16 vCPUs (AMD EPYC, Intel Xeon).", "the change in the force constants, and the supercell's stability, 5 runs: 1 to 2 s each on 4 vCPUs (AMD EPYC, Intel Xeon).", "r²SCAN force constants in VASP, 6 runs (216 atoms): 743 to 1,400 s each on 32 vCPUs (AMD EPYC, Intel Xeon).", "the T-matrix, and the Boltzmann equation in phono3py, 2 runs: 356 to 358 s each on 16 vCPUs (AMD EPYC).", "the scattering's phase shifts, for any resonances, 2 runs: 92 to 97 s each on 16 vCPUs (AMD EPYC).", "HSE06 relaxation in VASP, 2 runs (64 atoms): 245 to 472 s each on 16 vCPUs (AMD EPYC, Intel Xeon).", "HSE06 single point, with the orbitals' phases, in VASP (64 atoms): 156 s on 16 vCPUs (AMD EPYC).", "HSE06 force constants in VASP, 2 runs (64 atoms): 3,585 to 4,612 s each on 16 vCPUs (AMD EPYC, Intel Xeon).", "PBEsol relaxation in VASP, 2 runs (64 atoms): 202 to 273 s each on 16 vCPUs (AMD EPYC).", "PBEsol force constants in VASP (64 atoms): 1,708 s on 16 vCPUs (Intel Xeon).", "the T-matrix, and the Boltzmann equation in phono3py, with no result: 27 s on 16 vCPUs (AMD EPYC)."]}